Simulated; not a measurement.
{"step": "Si2Cl6* → 2 SiCl3*", "covered_by": "Me-amd*, 4 in the cell, or 2.7 a nm²", "abbreviations": {"Me-amd": "N,N'-dimethylacetamidinate, C4H9N2"}, "face": "CoSi₂(111)", "about": "Part of a network of reactions for the thermal atomic layer deposition of CoSi2 on itself. The slab was cut from the crystal at rev-vdW-DF2's lattice (a = 5.349 Å), and is 10.7 Å thick, with its lowest 50% of atoms held and Si outermost. In rev-vdW-DF2 it had the lowest surface energy of 18 endings of 9 low-index faces that aren't polar, each in its smallest cell, at chemical potentials midway between those of the film's equilibria with its two neighbouring solids. In rev-vdW-DF2's tests of this slab with Cl, CO and an adatom, a finer k-mesh than the energies' moved an energy of adsorption by up to 0.02 eV (1.6%), a wider cell (where the site was the same) by 0.01 eV (1.2%), and more held layers by 0.09 eV (7.5%), where the percentages are of those energies' mean size.", "method": "Plane-wave PAW DFT in our DFT code. rev-vdW-DF2 made the structures and vibrations, from starts that learned potentials proposed, and r²SCAN+rVV10, optB88-vdW and RPBE are single points on those structures. optB88-vdW is close kin to rev-vdW-DF2, so their agreement shows little. RPBE has no dispersion, so it binds large fragments too weakly, to the slab and to each other. A star marks what is adsorbed. Energies are electronic, with no zero-point energy unless they say so. PET-MAD ran with D3 dispersion. The slab is Co48Si96, with its lowest 72 atoms held, in a cell of 1.49 nm² by 32.5 Å, with a dipole correction. Its k-mesh is 2×2 shifted for structures and 3×3 shifted for energies, which are extrapolated from a Gaussian smearing of 0.2 eV. Each energy had a search for lower electronic states. rev-vdW-DF2's also tested for a magnet, and the other methods have spin only where it found one. In a bond or a structure the slab's atoms are marked (s) and the layer's (l), and z is from the slab's highest atom under the layer alone. Atoms count as bonded within 1.22 times the sum of their covalent radii plus 0.1 Å, and hollows of different stacking aren't told apart. Wavenumbers are with the slab held still, so by the reduced mass the stretch of a bond to one of its atoms is too low, by up to about half where that atom is much the lighter. The layer is held still too, so the stretch of a heavy atom's bond to one of its light atoms can be several times too low. The layer's copies are spectators, and whatever the equation names is added to them. Every structure has that same count, which stay whole on the slab but are arranged anew, and its energy is taken against the layer alone, as its own search arranged it, which needn't be the lowest way. What is added can squeeze the spectators into the rest of a small cell, which can cost more than on a wide face at this coverage. Only a metal atom that is added, bare or in a complex, may bond to spectators, and not if one of its ligands is their like. Any other bond to one counts as another species, and so as another step. Whether such a layer would form, or last at a process's temperature, isn't tested here. Each reactant and product is at its lowest found, in a cell of its own with the whole layer. But Si2Cl6* was sought by landing the free molecule, so a lower form may lie behind a barrier. A path may pass through such a form, and the values still count from the given one.", "the_layer_alone_in_rev-vdW-DF2": {"copies_by_their_bonds": {"N to 1 Co; N to 1 Si": 3, "N to 1 Co and 1 Si; N to 1 Si": 1}}, "search": "The learned potential PET-MAD began 18 scans and 40 guesses with the bonds half made, tried tops in 32 further arrangements of the spectators, and refined the lowest. DFT tried 2 of its lowest paths, and a lower one may exist. Moves between sites, of the spectators too, are taken to be faster than the step.", "known_errors": ["Against 15 barriers of small molecules on Ru, Rh, Ir and NiAl, derived from measurements (three are those of functionals that match molecular beams, one of them RPBE), the mean absolute error was 0.41 eV (46% of the mean size) in rev-vdW-DF2, 0.50 (55%) in r²SCAN+rVV10, 0.35 (39%) in optB88-vdW and 0.16 (18%) in RPBE. On average rev-vdW-DF2 put the 7 from the gas 0.56 eV (77%) too low, the 5 splittings on the surface 0.29 eV (31%) too low and the 3 recombinations 0.28 eV (22%) too high. In rev-vdW-DF2, 29 differences between them of over 0.2 eV (0.87 on average) were 58% off, and 86% had the right sign. So rev-vdW-DF2 missed our pass mark (0.2 eV and 25%, with differences under 50% off and 85% right in sign). RPBE met it. Trends between faces are barely tested. No measured case had a halogen, a precursor or a large ligand, or was on Mo or a silicide.", "That check is of clean faces. Among spectators only two values were checked, water's binding among O on Ru and CO's barrier to burning among O on Rh (with 0.44 of a layer, against the measured 0.5), and the mean absolute error was 0.18 eV (20% of the mean size) in rev-vdW-DF2, 0.33 (37%) in r²SCAN+rVV10, 0.18 (21%) in optB88-vdW and 0.27 (30%) in RPBE. These are too few for a pass.", "A lower arrangement may exist. A fragment that is no step's reactant has seldom had such a start.", "Of 161 random states and tops on covered faces, a search twice as long from another seed found one lower by over 0.1 eV for 29 (18%), by 1.12 eV at most, and only a higher one for 25. It found one for 1 of the 2 that had none.", "In 14 random cases with no spin in the narrower cells, VASP's r²SCAN+rVV10 gave the saddles' heights over their two ends within 0.008 eV of this program's on average (1.0% of their mean size), and 0.04 eV at worst."], "outcome": "The top is a saddle that was converged on DFT's forces, with a negative curvature along its mode. DFT relaxations from its two sides gave the structures before and after it. Those could stop at 0.05 eV/Å, so either may be a shelf and no true minimum.", "top_above_the_reactants_eV": {"covered": {"rev-vdW-DF2": 0.76, "r²SCAN+rVV10": 1.24, "optB88-vdW": 0.63, "RPBE": 0.96, "range": "0.61 eV, 68% of their mean size (0.61 eV without RPBE)"}}, "top_above_the_free_molecule_eV": {"covered": {"rev-vdW-DF2": 0.2, "r²SCAN+rVV10": 0.61, "optB88-vdW": -0.17, "RPBE": 1.69, "range": "1.86 eV, 279% of their mean size (0.78 eV without RPBE)", "signs": "differ"}}, "rates": {"about": "By transition-state theory, at kT/h over the highest in free energy of the top and the two sides, with no tunnelling, diffusion or count of equivalent paths. Where two fragments meet, a constant is per site, and is to be multiplied by both coverages. The adsorbate's atoms vibrate harmonically on a rigid slab, with imaginary modes and those under 50 cm⁻¹ raised to that, which understates the entropy of what is loosely bound. They leave out the layer's own vibrations and the entropy of its arrangements. The products apart have no energy here, so no rise to them is counted.", "°C": [200, 300, 400], "forward": {"rev-vdW-DF2_zero_point_change_to_the_top_eV": -0.08, "rev-vdW-DF2_prefactor_over_the_top_at_300_°C_per_s": "4.9e+13", "log10_rate_constant_per_s": {"rev-vdW-DF2": [6.3, 7.7, 8.6], "r²SCAN+rVV10": [1.3, 3.5, 5.1], "optB88-vdW": [7.8, 8.9, 9.7], "RPBE": [4.2, 5.9, 7.2], "range": [6.5, 5.4, 4.6], "range_without_RPBE": [6.5, 5.4, 4.6]}}, "from_the_gas": {"about": "Of an ideal gas that is trapped at every collision, and then either leaves or takes this step, on 15 sites a nm². It assumes a free way to where the path begins, which may be a ready hole in the layer, so the real chance may be orders of magnitude lower.", "collisions_per_site_and_s_at_10_Pa": [4900.0, 4500.0, 4100.0], "log10_chance_per_collision_if_the_way_in_is_free": {"rev-vdW-DF2": [-4.9, -4.4, -4.0], "r²SCAN+rVV10": [-9.3, -8.0, -7.1], "optB88-vdW": [-1.0, -1.2, -1.3], "RPBE": [-20.8, -17.5, -15.1], "range": [19.8, 16.3, 13.8], "range_without_RPBE": [8.3, 6.8, 5.8]}}}, "in_rev-vdW-DF2": {"apart": {"Si2Cl6*": "it lies clear of the slab"}, "along_the_path": {"before": {"eV_against_the_top_on_the_structures_mesh": -0.7, "parting_Si2–Si5_Å": 2.36, "bonded": "it lies clear of the slab"}, "top": {"eV_against_the_top_on_the_structures_mesh": 0.0, "parting_Si2–Si5_Å": 3.69, "bonded": "it lies clear of the slab"}, "after": {"eV_against_the_top_on_the_structures_mesh": -0.08, "parting_Si2–Si5_Å": 4.58, "bonded": "no bond to the slab"}}, "at_the_top": {"bonds_to_the_slab_Å": "none, and the nearest contact is 3.40 Å", "own_bonds_Å": {"Cl1–Si2": 2.23, "Si2–Cl3": 2.17, "Si2–Cl4": 2.18, "Si5–Cl6": 2.19, "Si5–Cl7": 2.19, "Si5–Cl8": 2.11}, "bader_charge_e": -1.2, "bader_charges_e": {"Cl1": -0.73, "Si2": 1.53, "Cl3": -0.73, "Cl4": -0.73, "Si5": 1.65, "Cl6": -0.73, "Cl7": -0.73, "Cl8": -0.72}, "work_function_eV": {"the_layer_alone": 2.35, "with_it": 5.37}, "moment_of_the_cell_μB": 0.54, "wavenumbers_cm-1": "23i 19 25 28 35 39 42 53 55 61 67 77 144 145 149 152 200 204 319 345 389 391 401 470", "to_the_nearest_spectators_Å": ["Cl7–H(l) 2.70", "Cl1–H(l) 2.80", "Cl4–H(l) 2.81"]}}, "notes": ["Some of the clean face's values are from a cell of another width.", "The clean face's top is no saddle.", "The two faces' tops are bound in unlike ways, so their difference includes a change of path.", "In RPBE the reactant lies above the free molecule at this structure, so barriers and rates from that state mean little there."], "doubts": ["Some of these results are doubtful; see the notes after them."], "notes_on_the_results": {"doubts": ["Past the top one product has yet to bond to the surface. DFT didn't follow the rest of the way, so the barrier may be too low."]}, "run_times": ["a search for a fragment's layers with the learned potential PET-MAD (249 atoms): 7,604 s on 16 vCPUs (AMD EPYC).", "anneals by molecular dynamics, and relaxations with a learned potential, and not DFT (204 atoms): 134 s on one shared H100.", "relaxations with a learned potential, and not DFT (204 atoms): 2 s on one shared H100.", "rev-vdW-DF2 relaxation of a slab in our DFT code, 4 runs (204 atoms): 276 to 642 s each on 16 vCPUs (AMD EPYC).", "rev-vdW-DF2 single point on a slab in our DFT code, with a search for lower electronic states, 3 runs (204 to 212 atoms): 366 to 1,682 s each on 32 vCPUs (AMD EPYC, Intel Xeon).", "a search for a fragment's poses with the learned potential PET-MAD (152 atoms): 1,192 s on 16 vCPUs (Intel Xeon).", "a search for a step's saddles with the learned potential PET-MAD, 2 runs (152 to 212 atoms): 4,358 to 6,451 s each on 16 vCPUs (AMD EPYC).", "a search for a fragment's poses among spectators with the learned potential PET-MAD (212 atoms): 1,426 s on 16 vCPUs (Intel Xeon).", "rev-vdW-DF2 search for a saddle and its ends in our DFT code, with the learned potential PET-MAD choosing the steps (212 atoms): 2,320 s on 16 vCPUs (AMD EPYC).", "r²SCAN+rVV10 single point on a slab in our DFT code, with a search for lower electronic states, 2 runs (204 to 212 atoms): 314 to 686 s each on 32 vCPUs (AMD EPYC, Intel Xeon).", "optB88-vdW single point on a slab in our DFT code, with a search for lower electronic states, 2 runs (204 to 212 atoms): 161 to 670 s each on 32 vCPUs (AMD EPYC, Intel Xeon).", "RPBE single point on a slab in our DFT code, with a search for lower electronic states, 2 runs (204 to 212 atoms): 120 to 672 s each on 32 vCPUs (Intel Xeon).", "rev-vdW-DF2 single point on a slab in our DFT code, with a search for lower electronic states (204 atoms): 53 s on 16 vCPUs (AMD EPYC).", "rev-vdW-DF2 force constants of an adsorbate by finite differences in our DFT code, 2 runs (212 atoms): 1,372 to 1,685 s each on 16 vCPUs (Intel Xeon)."]}